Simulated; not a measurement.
{"formula": "La5Sn2Bi2", "space_group": "Cmce", "property": "Bader charges", "method": {"name": "r²SCAN+rVV10, with Bader's analysis of the density", "program": "our DFT code", "known_error": "In our tests on over 100 crystals, our DFT code's and VASP's mean charges of an element differed by 0.01 e in the median, and by about 0.3 e at most, in perchlorates, where our DFT code's match a calculation with all the electrons."}, "notes": ["Sites are numbered by element in the order of the structure's list, and are given only where an element's atoms differ by 0.05 e or more.", "A Bader charge is not an oxidation state: in a salt it's usually smaller, and in an alloy it also counts how the atoms share the space.", "Our own script averages the atoms' charges, and gives any maximum of the density on a bond between two like atoms of a non-metal or metalloid to those atoms.", "Electrons between the atoms, as in an electride, count as an atom's unless the density has a maximum there.", "The values leave out spin–orbit coupling."], "caution": "The crystal's structure or ground state is in some doubt; see the notes after the results.", "values": {"mean_charges_e": {"La": 1.33, "Sn": -1.69, "Bi": -1.64}, "charges_of_unlike_sites_e": {"La1": 1.2, "La2": 1.36}, "mean_basin_volumes_Å3": {"La": 26.4, "Sn": 39.6, "Bi": 46.6}}, "structure": {"cell": {"a": 16.357, "b": 8.602, "c": 8.653}, "sites": [["La", "4a", 0, 0, 0], ["La", "16g", 0.1344, 0.1725, 0.3308], ["Sn", "8f", 0, 0.1285, 0.6288], ["Bi", "8d", 0.2052, 0, 0]], "relaxed_in": "r²SCAN+rVV10", "starting_structure": "a calculated one from the Alexandria database"}, "ground_state": {"method": "r²SCAN+rVV10", "program": "our DFT code", "energy_above_hull_meV_per_atom": 0, "magnetic_order": "ferromagnetic"}, "notes_on_the_results": {"notes": ["The remaining notes are on the crystal's structure and ground state.", "DFT often gives a metal weak moments that the real one lacks, so this one's may not be real."]}, "run_times": {"this_property": ["Our DFT code, r²SCAN+rVV10 single point with Bader charges (18 atoms, 144 k-points, spin-polarised): 2.2 min on 16 vCPUs (AMD EPYC)."]}}